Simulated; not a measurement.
{"formula": "NiMnAsO6", "space_group": "P-31c", "property": "magnetocrystalline anisotropy and orbital moments", "method": {"name": "r²SCAN with spin–orbit coupling, by second variation with a local stand-in for r²SCAN's exchange–correlation kernel in the spins' response", "program": "dft", "known_error": "On 20 ferromagnetic metals in our tests, given their measured structures and orders, it had the measured easy direction for 15 and the anisotropy constant within a factor of two for 10, but another order can reverse its sign."}, "notes": ["The finest k-mesh has 2,560 points, with 103 empty bands and a smearing of 0.1 eV.", "In the calculated order, spins are opposed in all of the Mn–Ni pairs at 3.52 Å and in none of the Ni–Ni pairs at 4.28 Å. The real crystal's pattern can be another.", "The remaining notes are on the crystal's structure and ground state.", "r²SCAN+U can choose the wrong magnetic order, or give one to a crystal that really has none."], "caution": "The crystal's structure or ground state is in some doubt; see the notes after the results.", "values": {"anisotropy_constant_MJ_per_m3": null}, "structure": {"cell": {"a": 4.833, "c": 8.554}, "sites": [["Ni", "2b", 0, 0, 0], ["Mn", "2c", "1/3", "2/3", 0.25], ["As", "2d", "2/3", "1/3", 0.25], ["O", "12i", 0.0089, 0.3595, 0.6334]], "relaxed_in": "r²SCAN+U (U = 2.4 eV on Ni and 1.7 eV on Mn)", "starting_structure": "a calculated one from the Alexandria database"}, "ground_state": {"method": "r²SCAN+U", "program": "dft", "energy_above_hull_meV_per_atom": 84, "magnetic_order": "ferrimagnetic"}, "notes_on_the_results": {"notes": ["None of the figures below is given as a value, since it is an oxide or a halide that comes out as a metal, which is often false and then spoils the anisotropy.", "Spin–orbit coupling is added to the collinear state by second variation. In r²SCAN the spin moments within atomic spheres are Ni 1.81, Mn −2.35, O 0.14 μB. This calculation leaves out the U, so its moments and gap differ from the ground state's. The magnetic atoms are taken to be those of Ni and Mn.", "The spins come out lying in the plane at right angles to c. Along c they cost 0.0125 meV per magnetic atom more, so K = −0.046 MJ/m³, to within about 0.001 from the k-points and their smearing.", "Orbital moments within atomic spheres, in second variation, with the spins along c and then along [1 −1 0], and positive where parallel to the atom's spin: Ni 0.088 and 0.096; Mn −0.013 and −0.015 μB.", "The remaining notes are on the crystal's structure and ground state.", "The Mn ions lie on a symmetry axis and, by a rough count from the net moment, may have their d level partly filled. Uniform strains that split it led to no clearly lower state, but no run started from a Jahn–Teller distortion that alternates from ion to ion. So r²SCAN+U could have missed a gap that needs such a distortion, or an order of the orbitals or charges.", "The crystal comes out as a metal with its U, which suits insulators: a U favours moments, and an order of charges or orbitals that would open a gap can be missed."]}, "run_times": {"this_property": ["r²SCAN single point with force-theorem magnetic anisotropy, 2 runs (18 atoms, 320 k-points, spin-polarised): 42 s and 1.9 min (2,560-point k-mesh for the non-self-consistent bands) on 16 vCPUs (AMD EPYC).", "pymatgen, Ewald sums of magnetic dipoles: 1 s on 4 vCPUs (AMD EPYC).", "Together these used 41 vCPU-minutes."]}}